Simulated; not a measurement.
{"formula": "Ca3V2Si3O12", "space_group": "P-1", "property": "a calculation that gave no result", "of": {"calculation": "magnetocrystalline anisotropy", "settings": {"functional": "r2SCAN", "self-consistent": false}}, "method": {"name": "magnetocrystalline anisotropy, for the crystal as relaxed in r²SCAN+U (U = 1 eV on V)", "program": "dft"}, "notes": ["The remaining notes are on the crystal's structure and ground state.", "In our tests on oxides, the gap in r²SCAN with a U missed measured ones by 0.5 eV on average, and was about as often too wide as too narrow.", "r²SCAN+U can choose the wrong magnetic order, or give one to a crystal that really has none.", "With a U, an order of the d orbitals can distort a crystal far more than it really does."], "caution": "The crystal's structure or ground state is in some doubt; see the notes after the results.", "structure": {"cell": {"a": 10.438, "b": 10.456, "c": 10.463, "alpha": 109.35, "beta": 109.55, "gamma": 109.42}, "sites": [["Ca", "2i", 0.1234, 0.2468, 0.3733], ["Ca", "2i", 0.1233, 0.3751, 0.7495], ["Ca", "2i", 0.2504, 0.874, 0.6253], ["Ca", "2i", 0.2517, 0.3761, 0.1258], ["Ca", "2i", 0.3763, 0.1261, 0.2513], ["Ca", "2i", 0.3756, 0.7499, 0.1254], ["V", "1a", 0, 0, 0], ["V", "1b", 0, 0, 0.5], ["V", "1c", 0, 0.5, 0], ["V", "1d", 0.5, 0, 0], ["V", "1e", 0.5, 0.5, 0], ["V", "1f", 0.5, 0, 0.5], ["V", "1g", 0, 0.5, 0.5], ["V", "1h", 0.5, 0.5, 0.5], ["Si", "2i", 0.1247, 0.7499, 0.8754], ["Si", "2i", 0.125, 0.8757, 0.2509], ["Si", "2i", 0.2504, 0.1249, 0.8754], ["Si", "2i", 0.2499, 0.6251, 0.3752], ["Si", "2i", 0.3749, 0.6248, 0.7495], ["Si", "2i", 0.3755, 0.2503, 0.625], ["O", "2i", 0.0085, 0.2028, 0.1152], ["O", "2i", 0.0091, 0.3028, 0.8914], ["O", "2i", 0.0864, 0.7022, 0.6951], ["O", "2i", 0.0877, 0.8851, 0.3941], ["O", "2i", 0.1063, 0.6166, 0.4102], ["O", "2i", 0.1085, 0.9906, 0.697], ["O", "2i", 0.1162, 0.6078, 0.914], ["O", "2i", 0.118, 0.0106, 0.2067], ["O", "2i", 0.1944, 0.4908, 0.6067], ["O", "2i", 0.195, 0.2033, 0.5877], ["O", "2i", 0.2034, 0.5874, 0.1947], ["O", "2i", 0.2035, 0.1161, 0.009], ["O", "2i", 0.2956, 0.4906, 0.3837], ["O", "2i", 0.2974, 0.305, 0.9126], ["O", "2i", 0.305, 0.8925, 0.0084], ["O", "2i", 0.3054, 0.9117, 0.2972], ["O", "2i", 0.383, 0.5864, 0.8921], ["O", "2i", 0.3839, 0.2973, 0.4914], ["O", "2i", 0.3933, 0.8031, 0.5093], ["O", "2i", 0.3945, 0.0886, 0.8856], ["O", "2i", 0.41, 0.8033, 0.7945], ["O", "2i", 0.412, 0.1066, 0.615], ["O", "2i", 0.4904, 0.3836, 0.2943], ["O", "2i", 0.4905, 0.6081, 0.1963]], "relaxed_in": "r²SCAN+U (U = 1 eV on V)", "starting_structure": "a calculated one from the Materials Project"}, "ground_state": {"method": "r²SCAN+U", "program": "dft", "energy_above_hull_meV_per_atom": 0, "magnetic_order": "ferromagnetic", "kind_of_order_is_decided_in_this_method": false}, "notes_on_the_results": {"notes": ["No orbital moments are given, since the spins' response to spin–orbit coupling comes out unstable. By its cubic symmetry the crystal has no anisotropy of second order. An unstable response may be the method's fault, or the calculated collinear order may be no minimum.", "The remaining notes are on the crystal's structure and ground state.", "The crystal's structure is within 0.1 Å of space group Ia-3d.", "The crystal's relaxation began in space group Ia-3d with 80 atoms in the primitive cell, and didn't keep that symmetry.", "The magnetic order is undecided, since the lowest states are too close to rank with confidence.", "The gap depends on the order: in r²SCAN+U and on the same k-points, another state, with opposed spins and no net moment, has a gap that is 0.13 eV wider."]}, "run_times": {"this_calculation": ["r²SCAN single point with force-theorem magnetic anisotropy, with its SCF unconverged (80 atoms, 18 k-points, spin-polarised): 8.0 min on 16 vCPUs (AMD EPYC).", "r²SCAN single point with force-theorem magnetic anisotropy, stopped by an error (80 atoms, 18 k-points, spin-polarised): 18 min on 32 vCPUs (AMD EPYC).", "r²SCAN single point with force-theorem magnetic anisotropy, stopped by an error (80 atoms, 18 k-points, spin-polarised): 13 min on 16 vCPUs (AMD EPYC).", "Together these used 15 vCPU-hours."]}}